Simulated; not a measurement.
{"film": "amorphous In–Ga–Sn oxide (In:Ga:Sn = 4:1:1)", "defect": "one added H", "series": "Added H atoms in amorphous In–Ga–Sn oxide (In:Ga:Sn = 4:1:1), from site to site", "method": "Plane-wave PAW DFT in our DFT code, at the one k-point (¼, ¼, ¼) and at the film's own fixed lattice. r²SCAN found the structures, with the middle of a smooth cutoff at 330 eV in the searches and then at 540 eV. HSE06, DD-PBE0 and HISS are single points at those structures, at 510 eV. DD-PBE0 has 1/ε∞ = 0.254 of exact exchange, by the film's calculated ε∞, and HISS is a double range-separated hybrid. An even number of electrons was relaxed without spin, and then tested for a lower magnetic state in r²SCAN, but in the hybrids only at saddles with a narrow gap. \"HSE06, relaxed\" is no single point, but has each structure converged again in HSE06. At each charge DFT relaxed starting structures about the site, and for a full shell that stayed there a learned potential proposed more. The lowest form at the site was taken, which needn't be the lowest in the cell. Where hops were searched, it then settled, step by step, into any lower minimum that it reaches with its electrons kept, either over less than 0.2 eV or, if that minimum is no hop away, by a way no higher than its lowest hop. Values are for the settled form unless they say otherwise. H was searched throughout one sphere, of radius 3.5 Å about an O, so its forms lie at different places. At +1 it's a hydroxyl. At −1 it was searched as H⁻ on metal, and separately as a hydroxyl beside two electrons that metals trap within 4.2 Å of the H, and a level takes the lower of those in each method unless it says otherwise. That second search mostly began by drawing two metals together as the O between them made way, or by making room for a lone pair on any Sn, Sb or Ge. It had no learned potential, hops or settling, so how fast its form arises is unknown, and charge 0 wasn't started from it. A formation energy has the Fermi level at the conduction edge, counts O from ½O₂ and H from ½H₂ at rest, and has Kumagai and Oba's correction for a charge's images. A level (q/q′) is the Fermi level at which those charges tie. Levels are counted from the same method's conduction edge in the perfect cell, with its atoms at rest, so a negative one is in the gap and a positive one in the band. That edge is at Γ, from a 2×2×2 mesh. Electrons that spread over more than a quarter of the atoms are the band's, and give no value. Atoms' shares and charges, lengths and harmonic wavenumbers are r²SCAN's. A free energy adds the ideal gas and three modes for each atom that comes or goes, and no other change in the film's vibrations or edges. To see whether the glass itself had relaxed, each full shell's form was undone, with any missing O put back in the best of up to 25 holes. A form one hop away wasn't, and may include such a gain. It's the end of one of the lowest few hops, and others may end lower. A metal counts as bonded to O and to H within 2.65 and 2.45 Å for In, 2.35 and 2.2 Å for Ga and 2.6 and 2.35 Å for Sn. A bond to O is broken or made if it passes that by 0.15 Å on both sides. Coordinates are in Å from the O, the vacant site, the H or the middle of two H.", "film's_making": "The film is modelled by 6 cubic and periodic cells of 155 atoms, with no surface and no hydrogen of their own. They're fully oxidised (In at +3, Ga at +3, Sn at +4), so no cation dopes them, and they have no carriers. A learned potential cooled each from a melt, at 30 K/ps from 1,900 to 700 K, at no pressure. Its cations began mixed at random, and cells so small can't show whether they would separate. r²SCAN relaxed the cells to zero pressure, though a cube keeps a shear stress, mostly of 1 to 2 GPa, and aged them: it put a vacancy (neutral, and +2) or a proton at each O, or a hydride beside each metal atom, relaxed, undid that and relaxed again, and kept forms that were over 0.04 eV lower with no O–O or metal–metal bond. A wider search can still find lower ones. A sputtered or ALD film isn't made so, and its structure may differ.", "known_errors": "A random sample of defects was repeated, across some tens of amorphous oxides of In or Sn with various other cations. At the same structures, 34 r²SCAN levels differed in VASP by 0.03 eV, and 70 formation energies by 0.05 (root mean squares; 2 and 4% of the gap). From each method's conduction edge, 136 levels lay on average 0.53 eV higher in r²SCAN than in the RPA with G₀W₀'s edge, and 0.38 higher in HSE06 (20 and 14% of G₀W₀'s gap). DD-PBE0's and HISS's differed from the RPA's by 2 and 4% of it (root mean squares), though their gaps are 19 and 23% wider. None of those was a one-electron level, or that of a hydroxyl's own search. At 16 sites in ten oxides with other cations than In, Ga and Zn, about 50% more starts were added to r²SCAN's search for a hydroxyl at −1. Fourteen kept their energy within 0.05 eV. One came out 0.09 eV higher, and one 0.74 lower, which lowers its level by about a third of r²SCAN's gap. The following tests are of the same methods in amorphous In–Ga–Zn oxides. At 34 sites r²SCAN's search was repeated with twice the effort and another seed. Of their 60 forms, 49 kept their energy within 0.05 eV. Seven came out lower, by up to 0.4 eV (about 30% of r²SCAN's gap), and four higher, by up to 0.75. Forms in five compositions were relaxed again in cells eight times as large, in r²SCAN at the lower cutoff and with no new search. Some bare vacancies then gave their electrons to the band, and fell by 0.4 to 1.5 eV (30% of r²SCAN's gap or more), so the small cell can hold forms that a film wouldn't. They were all three neutral ones whose filled level lay within 0.3 eV of the conduction edge, three of 13 from there to 0.7, and seven of nine at +1 within 0.6, but none of 13 deeper forms. With electrons kept at the defect, 39 levels moved by 0.05 eV (root mean square; 4% of that gap), and 81 formation energies by 0.06, but 20 others, in which more than five atoms move over 0.5 Å, by 0.18 (15%). Those tests were made before the hydroxyl was searched at −1. With about twice the starts its energy stayed within 0.05 eV at 17 of 24 sites, fell at six, by up to 0.3 eV (about 25% of r²SCAN's gap), and rose at one, by 0.4. A site then also starts from the whole cell's other minima, which lowered about one in eight, by a median of 0.3 eV and up to 1.2. Others may be missed by as much. In cells eight times as large, 20 forms with two electrons trapped beside one H were relaxed again too. Five of the nine whose filled level lay over r²SCAN's conduction edge or within 0.3 eV of it gave them to the band, but none of 11 deeper ones. With their electrons kept, their levels moved by 0.05 eV (root mean square; 3% of r²SCAN's gap). With the hydroxyl, 13 r²SCAN levels differed in VASP by 0.02 eV (2% of the gap), and 11 lay on average 0.57 eV over the RPA's, HSE06's 0.36 over, DD-PBE0's 0.04 under and HISS's 0.06 over (19, 12, 1 and 2% of G₀W₀'s gap). The correction for images puts its whole charge at the H, which by a model of two point charges lowers its level by about 0.02 eV.", "lab_check": "Nothing that this method gives for defects in this film has been checked against measurements. Against six measured amorphous oxides with Sn or Mg, HSE06's gaps were on average 31% too narrow, and HISS's and DD-PBE0's 12 and 15% off (root mean squares). What follows is of the same method in oxides of In, Ga and Zn alone. We found no measured thermodynamic level or formation energy of this defect in an amorphous film, so those and their trends with composition are unchecked. r²SCAN and HSE06 make H a shallow donor in crystalline ZnO, In₂O₃ and β-Ga₂O₃, as H or muonium is observed to be, while DD-PBE0 and HISS put its (+1/−1) level 0.3 eV under β-Ga₂O₃'s conduction edge. In dense amorphous InGaZnO₄ each method makes the lowest H⁺ stabler than the lowest H⁻ up to the conduction edge, in all eight cells, and in HSE06 no neutral atom was stable at any of 58 sites, as measured carriers and muons imply. A hydroxyl beside two trapped electrons, which was searched after that check, is stabler than the cell's lowest H⁺ at the edge in one of them in DD-PBE0 and HISS, and in none in r²SCAN or HSE06. With no bar set, H⁻'s filled level there (at the 50 or so sites where it stood out from the valence band) was on average 27% shallower in HSE06 than a measured state that grows with H but may be OH's, and 3 to 6% deeper in HISS and DD-PBE0. Five of hydrogen's harmonic wavenumbers in crystalline ZnO and In₂O₃ were 5.3% from measured ones in r²SCAN (root mean square, with the stretches' anharmonicity taken out), which just misses our bar of 5%. HSE06's gap of amorphous InGaZnO₄ is 21% under measured ones, and DD-PBE0's and HISS's are 8 to 9% over.", "cell": {"atoms": "In40 Ga10 Sn10 O95", "side_Å": 12.66, "film's_density_g/cm³": 6.61}, "site": "cell 5, site 76, an O that was chosen at random, apart from its cell's others", "cell's_gap_eV": {"r²SCAN": 1.15, "HSE06": 2.18, "DD-PBE0": 2.91, "HISS": 3.16, "HSE06, relaxed": 2.27}, "calculated_static_permittivity_in_the_correction": 15.8, "charges": [{"charge": "+1", "starting_structures": "57, of which 9 went to another place or bonding", "hydrogen_is": "a hydroxyl", "hydrogen": [{"nearest_O_Å": 0.976, "next_O_Å": 1.79, "between_those_O_Å": 2.69, "nearest_O's_metals": "Ga at 2.07 Å (5 O), In at 2.19 Å (5 O), In at 2.29 Å (6 O)", "Bader_charge_e": 0.6}], "from_the_chosen_site_Å": 2.9, "film's_change": {"furthest_move": "In by 0.96 Å", "move_over_0.5_Å": "2 In, 4 O and 1 Ga", "bonds_broken": "4 In–O and 2 Ga–O", "bonds_made": "4 In–O and 1 Ga–O"}, "atoms_within_3.5_Å_xyz": "H 0.00 0.00 0.00; O -0.65 0.57 0.45; O 1.51 -0.97 0.02; O 0.33 1.17 -1.95; Ga 1.63 -0.20 -1.75; In -0.40 -0.48 2.35; Ga -0.50 2.29 -0.70; O 1.46 0.31 2.49; In -2.91 0.37 0.18; Ga 1.19 -2.73 -0.06; O -2.46 -0.05 -1.89; O 2.96 0.92 -0.81; O 0.51 -1.33 -2.92; O -2.46 -0.16 2.18; O -2.37 2.47 -0.24; In 3.19 0.23 1.26; O -0.55 -3.41 -0.18; O 0.70 3.40 0.15; In -0.97 0.13 -3.35", "H's_wavenumbers_cm⁻¹": [3491, 1072, 690], "formation_energy_eV": {"r²SCAN": -1.37, "HSE06": -1.41, "DD-PBE0": -1.09, "HISS": -1.24, "HSE06, relaxed": -1.38}, "of_which_the_images'_correction_in_r²SCAN_eV": 0.07}, {"charge": "0", "searched_without": "any start from the hydroxyl beside trapped electrons, which with one electron may be a form too, and the lowest", "starting_structures": "2, of which 2 gave electrons to the conduction band", "no_form": "r²SCAN found none here, and the hybrids weren't tried."}, {"charge": "−1", "searched_as": "H⁻ on metal", "starting_structures": "45, of which 21 gave electrons to the conduction band and 2 went to another place or bonding", "hydrogen_is": "H on metal", "hydrogen": [{"nearest_O_Å": 2.573, "its_metals": "In at 1.82 Å (5 O), In at 2.17 Å (5 O)", "Bader_charge_e": -0.44}], "from_the_chosen_site_Å": 2.49, "film's_change": {"furthest_move": "O by 1.40 Å", "move_over_0.5_Å": "5 O, 1 In and 1 Ga", "bonds_broken": "5 In–O and 2 Ga–O", "bonds_made": "4 In–O and 1 Ga–O"}, "atoms_within_3.5_Å_xyz": "H 0.00 0.00 0.00; In -0.10 1.46 1.08; In 0.63 -0.96 -1.83; O 2.13 -1.36 -0.47; O -0.67 2.33 -0.92; O 0.82 -1.17 2.20; O -2.63 0.42 -0.16; O -1.32 -1.74 -1.61; Ga -2.38 -1.34 -0.21; O 2.05 0.67 -1.99; O 2.13 1.68 1.15; Ga -2.06 1.24 -1.78; O -0.51 0.59 -3.00; In 3.24 0.47 -0.16; O -1.79 -2.59 1.10; O -1.89 1.64 2.23; Sn 2.11 -2.40 1.22", "H's_wavenumbers_cm⁻¹": [1449, 792, 672], "highest_filled_Kohn–Sham_level_with_over_8%_on_H,_where_near_or_over_the_valence_edge_eV": {"r²SCAN": -0.86, "HSE06": -1.73, "DD-PBE0": -2.45, "HISS": -2.57, "HSE06, relaxed": -1.78}, "formation_energy_eV": {"r²SCAN": 1.5, "HSE06": 1.27, "DD-PBE0": 0.94, "HISS": 0.73, "HSE06, relaxed": 1.22}, "of_which_the_images'_correction_in_r²SCAN_eV": 0.1}, {"charge": "−1", "searched_as": "a hydroxyl beside two trapped electrons", "starting_structures": "100, of which 74 gave electrons to the conduction band, 3 went to another place or bonding and 2 trapped their charge elsewhere in the film", "hydrogen_is": "a hydroxyl", "hydrogen": [{"nearest_O_Å": 0.976, "next_O_Å": 1.87, "between_those_O_Å": 2.78, "nearest_O's_metals": "Sn at 2.15 Å (7 O), In at 2.21 Å (6 O)", "Bader_charge_e": 0.6}], "trapped_electrons": {"of_the_highest_filled_level": "Sn with 3 O has 36% (and gains 1.00 e)"}, "from_the_chosen_site_Å": 2.74, "film's_change": {"furthest_move": "O by 2.04 Å", "move_over_0.5_Å": "10 O and 2 Ga", "bonds_broken": "4 In–O and 2 Sn–O", "bonds_made": "3 In–O, 2 Ga–O and 1 Sn–O"}, "atoms_within_3.5_Å_xyz": "H 0.00 0.00 0.00; O 0.74 -0.51 -0.38; O -1.36 0.32 1.24; O -2.00 0.30 -1.39; Sn 1.31 0.23 -2.32; In 2.52 -0.16 0.89; Ga -0.58 -1.00 2.44; In -2.47 -1.19 0.06; O 0.20 1.93 -2.11; In -1.77 2.19 -0.72; O 0.74 2.60 1.16; O 1.21 -0.43 2.67; O 2.61 1.25 -0.66; O -1.23 -2.35 1.34; O -0.03 -1.31 -2.95; Sn 0.12 -3.05 -1.63; In 1.46 3.08 -0.78", "H's_wavenumbers_cm⁻¹": [3503, 938, 778], "trapped_electrons'_Kohn–Sham_level_eV": {"r²SCAN": 0.02, "HSE06": -0.47, "DD-PBE0": -1.15, "HISS": -0.96, "HSE06, relaxed": -0.63}, "formation_energy_eV": {"r²SCAN": 0.78, "HSE06": 0.67, "DD-PBE0": 0.37, "HISS": 0.6, "HSE06, relaxed": 0.62}, "of_which_the_images'_correction_in_r²SCAN_eV": 0.08, "relaxed_at_+1,_in_r²SCAN_at_the_lower_cutoff": {"over_the_form_given_at_+1_eV": 1.4, "film's_furthest_atom_from_its_first_place_Å": 2.1}}], "level_(+1/−1)_from_the_conduction_edge_eV": {"r²SCAN": 1.07, "HSE06": 1.04, "DD-PBE0": 0.73, "HISS": 0.92, "HSE06, relaxed": 1.0}, "that_level_with_each_form_at_−1_eV": {"searched as H⁻ on metal": {"r²SCAN": 1.43, "HSE06": 1.34, "DD-PBE0": 1.02, "HISS": 0.99, "HSE06, relaxed": 1.3}, "searched as a hydroxyl beside two trapped electrons": {"r²SCAN": 1.07, "HSE06": 1.04, "DD-PBE0": 0.73, "HISS": 0.92, "HSE06, relaxed": 1.0}}, "stable_charge_at_the_conduction_edge,_before_any_hop": {"r²SCAN": "+1", "HSE06": "+1", "DD-PBE0": "+1", "HISS": "+1", "HSE06, relaxed": "+1"}, "those_methods_agree_on_it": true, "repeats": [{"method": "Exact exchange with RPA correlation in our DFT code, on r²SCAN's orbitals, with a screening cutoff of 200 eV and at the same k-point and structures. The program warns of so coarse a mesh, but in one InGaZnO₄ cell a 2×2×2 one moved a level and two barriers by under 0.01 eV (about 1% of a barrier). The gap and the edge are G₀W₀'s, on r²SCAN, with a 2×2×2 mesh and a screening cutoff of 100 eV, and the images' correction is r²SCAN's.", "cell's_gap_eV": 2.38, "level_(+1/−1)_with_the_first_form_at_−1,_from_the_conduction_edge_eV": 0.92}], "notes": ["At charge +1, the film doesn't go back once the defect is undone, but in r²SCAN stays 0.07 eV over where it began.", "In the first form at −1, the film doesn't go back once the defect is undone, but in r²SCAN stays 0.07 eV over where it began.", "In the second form at −1, in r²SCAN, the highest filled level lies over the conduction edge or within 0.3 eV of it, so in a larger cell the band may take its electrons.", "In the second form at −1, the film doesn't go back once the defect is undone, but in r²SCAN stays 1.18 eV over where it began."], "note_on_the_runs": "A run of rough relaxations has up to four, with the time of all and the steps of the longest.", "run_times": ["rough r²SCAN relaxations of a search, in our DFT code, 61 runs (155 to 156 atoms): 56 to 2,557 s each on 4 vCPUs (AMD EPYC, Intel Xeon).", "relaxations with a learned potential, and not DFT, 2 runs (156 atoms): 6 to 7 s each on one shared H100.", "r²SCAN relaxation and single point, in our DFT code, 7 runs (155 to 156 atoms): 180 to 505 s each on 8 vCPUs (AMD EPYC, Intel Xeon).", "single points in HSE06, DD-PBE0, HISS, with the search for lower states, in our DFT code, 4 runs (155 to 156 atoms): 38 to 62 s each on one H100.", "HSE06 relaxation and single point, in our DFT code, 4 runs (155 to 156 atoms): 23 to 32 s each on one H100.", "r²SCAN force constants by finite differences, in our DFT code, 3 runs (156 atoms): 207 to 811 s each on 8 vCPUs (AMD EPYC, Intel Xeon).", "the molecule H₂ in each method, in our DFT code (2 atoms): 42 s on one H200.", "single point with r²SCAN, then GW, in our DFT code (155 atoms): 39 s on one H100.", "single point with r²SCAN, then the RPA, in our DFT code, 2 runs (156 atoms): 85 to 88 s each on one H100.", "single points in r²SCAN, HSE06, DD-PBE0, HISS, with the search for lower states, in our DFT code (155 atoms): 115 s on one H100.", "single points in HSE06, with the search for lower states, in our DFT code (155 atoms): 51 s on one H100."]}